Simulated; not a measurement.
{"material": "ZrO2 with Sn on 6.25% of the cation sites and uncompensated vacancies on 1.56% of the O sites, stress-free", "series": ["ZrO2 with 2 Sn on cation sites and n uncompensated anion vacancies, in a cell of 32 formula units, stress-free: the number n changes", "Fluorite oxides with 2 Sn on cation sites and 1 uncompensated anion vacancy, in a cell of 32 formula units, stress-free: the host changes", "ZrO2 with 2 X on cation sites and 1 uncompensated anion vacancy, in a cell of 32 formula units, stress-free: the element X changes", "ZrO2 with n Sn on cation sites and 1 uncompensated anion vacancy, in a cell of 32 formula units, stress-free: the number n changes"], "method": "Plane-wave PAW DFT in our DFT code, with static nuclei, in a neutral periodic cell of 32 formula units, Zr30Sn2O63. Structures were searched with the learned potential PET-MAD, which also proposed the steps, and relaxed on r²SCAN+rVV10's forces at the k-point (¼, ¼, ¼). Values in r²SCAN, PBEsol and LDA are each relaxed again in that functional, on its own lattice, and HSE06's are single points on the r²SCAN+rVV10 structures. Energies, gaps and charges are taken on four k-points that include Γ, after a search for lower electronic states, which also tries spin in the main method, and in the others if the gap is narrow. A gap is between the last filled and the first empty level there, a defect's included. The smooth cutoff is centred at 570 eV, or 510 eV in HSE06. The cell's edges are free and its angles held, but for the monoclinic phase's own. The polar phase's long axis is a, its polar and spacer layers alternate along b, and its polar axis is c. Space groups are those of the pure oxides. Each phase was tested for a plateau by relaxing its atoms further, towards 0.001 eV/Å, and then its cell if they moved, and any fall of over 0.5 meV per formula unit was kept. The cations are in one fixed quasi-random arrangement. Coordinations are Hoppe's effective ones, with their weighted bond lengths. Uncompensated vacancies were put in one at a time, and r²SCAN+rVV10 tried each on every distinct site of each stress-free phase. The search for the tetragonal phase leans against forms in which Hf and Zr lose their eighth bond, and of two searches for a sevenfold phase, one that keeps it whole is preferred to one that half collapses. Two cells' levels are lined up by the mean electrostatic potential at their O atoms. There is no vibrational, surface or interface energy.", "known_errors": ["The checks against measurements give mean differences, for r²SCAN+rVV10 unless another method is named. Our marks were set beforehand. A value's is in brackets, and changes between compositions or stresses have to be within 50% of their size, with 80% going the right way.", "The polar phase's lattice constants, against measured ones of HfO2 with Ce, Y or Zr and of ZrO2: 0.6% off on 16 values (mark 1%). This met our marks.", "The HSE06 gap, against a film of Hf0.5Zr0.5O2: 6% too high on 1 value (mark 10%). This met our marks.", "The tetragonal phase's energy over the monoclinic's at 0 K, against the heats of that change in hot HfO2 and ZrO2: 28% too high on 2 values (mark 30%); the change is 98% off. This missed our marks.", "Whether the dopants with which one lab found a high remanent polarisation (Y, La, Sr, Ba, Nd, Sm and Er) favour polar over monoclinic HfO2, at 6.25%, more than those with a low one (Al, Ga, In, Mg, Co and Ni): 42 of 42 pairs go the right way. This met our marks. The order within either group wasn't tested.", "Which way HfO2's phases move with more Y, Sr, Ba, Mg or Ce, against experiment: 5 of 6 go the right way. This met our marks. The wrong one is Mg's.", "Other dopants weren't checked, nor the effects of vacancies or strain.", "VASP's r²SCAN+rVV10 differs by 6% on 23 energies (of 36 meV per formula unit on average).", "In undoped crystals, on 33 energies (of 47 meV per formula unit on average), the differences from the RPA are 6% for r²SCAN+rVV10, 33% for r²SCAN, 13% for PBEsol, 35% for LDA and 50% for HSE06.", "A doped cell's stress-free phases are searched twice, the second time harder. So a lower form may remain.", "Another quasi-random arrangement of the dopants changed 84 energies between phases by 24% on average, and 28 meV per formula unit at most."], "energy_over_the_polar_phase_meV_per_formula_unit": {"monoclinic (P2₁/c)": {"r²SCAN+rVV10": -22.9, "r²SCAN": -37.4, "PBEsol": -39.6, "LDA": -27.6, "HSE06": -48.0, "methods_agree_on_the_sign": "yes"}, "antipolar orthorhombic (Pbca)": {"r²SCAN+rVV10": -7.8, "r²SCAN": -3.1, "PBEsol": -5.8, "LDA": -8.4, "HSE06": 0.2, "methods_agree_on_the_sign": "too close to tell"}, "tetragonal (P4₂/nmc)": {"r²SCAN+rVV10": 13.6, "r²SCAN": 16.4, "PBEsol": 14.7, "LDA": 1.1, "HSE06": 17.2, "methods_agree_on_the_sign": "too close to tell"}}, "lowest_of_these": {"r²SCAN+rVV10": "monoclinic", "r²SCAN": "monoclinic", "PBEsol": "monoclinic", "LDA": "monoclinic", "HSE06": "monoclinic"}, "changes": {"from": "ZrO2 with Sn on 6.25% of the cation sites, stress-free", "the monoclinic (P2₁/c) phase's energy over the polar phase's, in meV per formula unit": {"r²SCAN+rVV10": 7.0, "r²SCAN": 8.4, "PBEsol": 7.9, "LDA": 7.0, "HSE06": 9.7, "methods_agree_on_the_sign": "yes"}, "the antipolar orthorhombic (Pbca) phase's energy over the polar phase's, in meV per formula unit": {"r²SCAN+rVV10": 4.7, "r²SCAN": 4.4, "PBEsol": 4.1, "LDA": 4.2, "HSE06": 4.4, "methods_agree_on_the_sign": "yes"}, "the tetragonal (P4₂/nmc) phase's energy over the polar phase's, in meV per formula unit": {"r²SCAN+rVV10": -11.6, "r²SCAN": -11.2, "PBEsol": -8.9, "LDA": -8.4, "HSE06": -10.9, "methods_agree_on_the_sign": "yes"}, "the polar phase's gap, in eV": {"r²SCAN+rVV10": -1.44, "r²SCAN": -1.44, "PBEsol": -1.22, "LDA": -1.28, "HSE06": -1.86, "methods_agree_on_the_sign": "yes"}, "the polar phase's last filled and first empty levels, in eV": {"HSE06": [1.61, -0.25]}}, "phases": {"polar orthorhombic (Pca2₁)": {"search": "The last vacancy had 64 distinct sites, and r²SCAN+rVV10 refined 6.", "r²SCAN+rVV10": {"a_b_c_A": [5.284, 5.051, 5.093], "volume_per_cation_site_A3": 33.98, "by_element": {"Sn": {"coordination": 5.8, "bond_A": 2.197, "bader_charge_e": 2.03}, "Zr": {"coordination": 6.6, "bond_A": 2.143, "bader_charge_e": 2.69}, "O": {"coordination": 3.4, "bond_A": 2.143, "bader_charge_e": -1.34}}, "mean_anion_shifts_from_fluorite_A": {"tetragonal_along_a": 0.36, "polar_along_c": 0.276, "antipolar_along_c": 0.28}, "rms_shift_from_the_pure_phase_A": 0.08}, "r²SCAN": {"a_b_c_A": [5.302, 5.063, 5.108]}, "PBEsol": {"a_b_c_A": [5.27, 5.043, 5.083]}, "LDA": {"a_b_c_A": [5.224, 5.008, 5.042]}, "gap_eV": {"r²SCAN+rVV10": 2.76, "r²SCAN": 2.76, "PBEsol": 2.33, "LDA": 2.32, "HSE06": 3.43}, "lowest_sites_found": [{"what": "anion vacancy", "bonded_sites": ["Sn", "Zr", "Zr"], "nearest_dopant_A": 2.0}]}, "monoclinic (P2₁/c)": {"search": "The last vacancy had 64 distinct sites, and r²SCAN+rVV10 refined 6.", "r²SCAN+rVV10": {"a_b_c_A": [5.293, 5.113, 5.232], "angles_deg": [90.0, 90.0, 98.6], "volume_per_cation_site_A3": 35.0, "by_element": {"Sn": {"coordination": 5.5, "bond_A": 2.174, "bader_charge_e": 2.04}, "Zr": {"coordination": 6.6, "bond_A": 2.139, "bader_charge_e": 2.68}, "O": {"coordination": 3.4, "bond_A": 2.14, "bader_charge_e": -1.34}}}, "r²SCAN": {"a_b_c_A": [5.336, 5.141, 5.226], "angles_deg": [90.0, 90.0, 98.9]}, "PBEsol": {"a_b_c_A": [5.299, 5.116, 5.216], "angles_deg": [90.0, 90.0, 99.1]}, "LDA": {"a_b_c_A": [5.24, 5.071, 5.186], "angles_deg": [90.0, 90.0, 99.0]}, "gap_eV": {"r²SCAN+rVV10": 2.7, "r²SCAN": 2.67, "PBEsol": 2.28, "LDA": 2.27, "HSE06": 3.41}, "last_filled_and_first_empty_levels'_shifts_from_the_polar_phase_eV": {"HSE06": [0.11, 0.08]}, "lowest_sites_found": [{"what": "anion vacancy", "bonded_sites": ["Sn", "Zr", "Zr"], "nearest_dopant_A": 2.1}]}, "antipolar orthorhombic (Pbca)": {"search": "The last vacancy had 32 distinct sites, and r²SCAN+rVV10 refined 6.", "r²SCAN+rVV10": {"a_b_c_A": [5.264, 5.021, 5.095], "volume_per_cation_site_A3": 33.67, "by_element": {"Sn": {"coordination": 6.3, "bond_A": 2.221, "bader_charge_e": 2.03}, "Zr": {"coordination": 6.8, "bond_A": 2.147, "bader_charge_e": 2.69}, "O": {"coordination": 3.4, "bond_A": 2.147, "bader_charge_e": -1.34}}}, "r²SCAN": {"a_b_c_A": [5.274, 5.036, 5.11]}, "PBEsol": {"a_b_c_A": [5.254, 5.014, 5.085]}, "LDA": {"a_b_c_A": [5.216, 4.977, 5.043]}, "gap_eV": {"r²SCAN+rVV10": 2.77, "r²SCAN": 2.75, "PBEsol": 2.35, "LDA": 2.35, "HSE06": 3.44}, "last_filled_and_first_empty_levels'_shifts_from_the_polar_phase_eV": {"HSE06": [0.03, 0.03]}, "lowest_sites_found": [{"what": "anion vacancy", "bonded_sites": ["Sn", "Zr", "Zr"], "nearest_dopant_A": 2.0}]}, "tetragonal (P4₂/nmc)": {"search": "The last vacancy had 64 distinct sites, and r²SCAN+rVV10 refined 6.", "r²SCAN+rVV10": {"a_b_c_A": [5.219, 5.084, 5.085], "volume_per_cation_site_A3": 33.73, "by_element": {"Sn": {"coordination": 4.9, "bond_A": 2.118, "bader_charge_e": 2.02}, "Zr": {"coordination": 6.5, "bond_A": 2.147, "bader_charge_e": 2.69}, "O": {"coordination": 3.2, "bond_A": 2.145, "bader_charge_e": -1.35}}, "rms_shift_from_the_pure_phase_A": 0.14, "share_of_Hf_and_Zr_with_eight_bonds_of_those_that_vacancies_allow": 0.99}, "r²SCAN": {"a_b_c_A": [5.246, 5.096, 5.096]}, "PBEsol": {"a_b_c_A": [5.196, 5.074, 5.075]}, "LDA": {"a_b_c_A": [5.125, 5.035, 5.038]}, "gap_eV": {"r²SCAN+rVV10": 3.12, "r²SCAN": 3.15, "PBEsol": 2.65, "LDA": 2.58, "HSE06": 3.86}, "last_filled_and_first_empty_levels'_shifts_from_the_polar_phase_eV": {"HSE06": [0.03, 0.45]}, "lowest_sites_found": [{"what": "anion vacancy", "bonded_sites": ["Sn", "Zr", "Zr", "Zr"], "nearest_dopant_A": 2.1}]}, "non-polar orthorhombic (Pbcn)": {"not_found": "The Pbcn phase wasn't found with fewer vacancies, so there was no cell to put these in."}}, "r²SCAN+rVV10_structure_of_the_polar_phase": {"cell_A": [[10.568, 0.0, 0.0], [0.0, 10.102, 0.0], [0.0, 0.0, 10.185]], "fractional_positions": {"Sn": "0.0190 0.0060 0.0061; 0.2425 0.4834 0.2512", "Zr": "0.0148 0.0088 0.4991; 0.9820 0.2419 0.2497; 0.9808 0.2430 0.7506; 0.0157 0.5110 0.0002; 0.0146 0.5089 0.5001; 0.9892 0.7378 0.2493; 0.9836 0.7432 0.7492; 0.2359 0.0130 0.2524; 0.2326 0.0048 0.7495; 0.2600 0.2402 0.9893; 0.2651 0.2397 0.5057; 0.2314 0.5109 0.7476; 0.2654 0.7413 0.0017; 0.2637 0.7384 0.4942; 0.5118 0.0114 0.0028; 0.5149 0.0064 0.5025; 0.4963 0.2428 0.2599; 0.4842 0.2447 0.7513; 0.5144 0.5133 0.9971; 0.5144 0.5121 0.4973; 0.4868 0.7438 0.2491; 0.4813 0.7428 0.7478; 0.7372 0.0064 0.2485; 0.7333 0.0093 0.7516; 0.7635 0.2434 0.9981; 0.7658 0.2421 0.5008; 0.7353 0.5097 0.2490; 0.7332 0.5117 0.7496; 0.7654 0.7454 0.0001; 0.7661 0.7423 0.4987", "O": "0.1370 0.1482 0.1263; 0.1157 0.1475 0.3767; 0.1336 0.1436 0.6281; 0.1100 0.1427 0.8774; 0.0564 0.4086 0.1802; 0.1820 0.4085 0.4457; 0.0625 0.4126 0.6843; 0.1816 0.4109 0.9301; 0.1367 0.6449 0.1246; 0.1176 0.6392 0.3738; 0.1316 0.6469 0.6239; 0.1148 0.6456 0.8738; 0.0669 0.9115 0.1824; 0.1830 0.9105 0.4277; 0.0649 0.9106 0.6786; 0.1808 0.9114 0.9305; 0.3837 0.1355 0.1283; 0.3679 0.1073 0.3769; 0.3850 0.1064 0.6277; 0.3613 0.1076 0.8758; 0.4316 0.3410 0.4319; 0.3139 0.3386 0.6869; 0.4286 0.3436 0.9344; 0.3968 0.6263 0.1145; 0.3686 0.6079 0.3704; 0.3809 0.6057 0.6219; 0.3637 0.6079 0.8717; 0.3212 0.8546 0.1741; 0.4321 0.8410 0.4298; 0.3142 0.8404 0.6759; 0.4303 0.8480 0.9224; 0.6372 0.1449 0.1280; 0.6178 0.1423 0.3782; 0.6340 0.1454 0.6275; 0.6099 0.1455 0.8783; 0.5568 0.4132 0.1804; 0.6790 0.4071 0.4260; 0.5641 0.4124 0.6801; 0.6812 0.4118 0.9285; 0.6393 0.6437 0.1248; 0.6180 0.6451 0.3738; 0.6325 0.6449 0.6232; 0.6144 0.6485 0.8737; 0.5660 0.9143 0.1797; 0.6829 0.9093 0.4288; 0.5657 0.9097 0.6791; 0.6798 0.9136 0.9330; 0.8874 0.1048 0.1197; 0.8651 0.1054 0.3739; 0.8838 0.1074 0.6237; 0.8592 0.1122 0.8719; 0.8104 0.3373 0.1813; 0.9309 0.3406 0.4303; 0.8140 0.3429 0.6789; 0.9304 0.3441 0.9299; 0.8854 0.6070 0.1249; 0.8659 0.6054 0.3744; 0.8825 0.6076 0.6253; 0.8644 0.6112 0.8753; 0.8177 0.8396 0.1810; 0.9349 0.8392 0.4307; 0.8149 0.8420 0.6797; 0.9311 0.8468 0.9297"}}, "run_times": ["one phase's search with PET-MAD, and its r²SCAN+rVV10 relaxations in our DFT code, 10 runs (96 atoms): 123 to 471 s each on 8 vCPUs (AMD EPYC, Intel Xeon).", "r²SCAN+rVV10 single points in our DFT code with a vacancy on each distinct site, and relaxations with steps from PET-MAD, 4 runs (95 atoms): 1,348 to 2,434 s each on 8 vCPUs (AMD EPYC, Intel Xeon).", "tighter r²SCAN+rVV10 relaxations of the phases in our DFT code, 4 runs (95 atoms): 56 to 166 s each on 8 vCPUs (AMD EPYC, Intel Xeon).", "r²SCAN+rVV10 single points in our DFT code, with a search for lower electronic states and Bader charges (95 atoms): 887 s on 8 vCPUs (AMD EPYC).", "the phases, bands and saddle relaxed again in r²SCAN, in our DFT code, with steps from PET-MAD (95 atoms): 1,502 s on 8 vCPUs (AMD EPYC).", "tighter r²SCAN relaxations of the phases in our DFT code (95 atoms): 140 s on 8 vCPUs (AMD EPYC).", "r²SCAN single points in our DFT code, with a search for lower electronic states (95 atoms): 417 s on 8 vCPUs (AMD EPYC).", "the phases, bands and saddle relaxed again in PBEsol, in our DFT code, with steps from PET-MAD (95 atoms): 1,027 s on 8 vCPUs (AMD EPYC).", "tighter PBEsol relaxations of the phases in our DFT code (95 atoms): 124 s on 8 vCPUs (AMD EPYC).", "PBEsol single points in our DFT code, with a search for lower electronic states (95 atoms): 116 s on 8 vCPUs (AMD EPYC).", "the phases, bands and saddle relaxed again in LDA, in our DFT code, with steps from PET-MAD (95 atoms): 1,186 s on 8 vCPUs (AMD EPYC).", "tighter LDA relaxations of the phases in our DFT code (95 atoms): 111 s on 8 vCPUs (AMD EPYC).", "LDA single points in our DFT code, with a search for lower electronic states (95 atoms): 104 s on 8 vCPUs (AMD EPYC).", "HSE06 single points in our DFT code, with a search for lower electronic states (95 atoms): 58 s on one H100."]}